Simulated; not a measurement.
{"formula": "PbMgBr4", "space_group": "P2/m", "property": "relaxed structure and formation energy", "method": {"name": "r²SCAN+rVV10", "program": "dft", "known_error": "On layered crystals in our tests, it missed measured formation enthalpies by 0.08 eV per atom and volumes by 1.9% on average. Its competing phases and elements may have used any of our builds. Put on one zero, their energies agreed within 0.13 meV per atom in nine of ten, but about one magnetic run in fifty ended in another state."}, "notes": ["A learned potential took the relaxation's first steps, and DFT finished it. No distortion of lower symmetry was looked for, except any that an order of spins or orbitals brings, so the crystal may be unstable against one.", "The values with spin–orbit coupling rest on a further run, with no atom moved. All the others leave it out. In our tests on four compounds of Pb, formation energies lay 0.12 eV per atom below measured enthalpies on average without the coupling, and 0.03 below with it.", "The hull is built from a list of measured and predicted phases of these elements, in the same method. Most of those were relaxed by a learned potential and then loosely by DFT, which in a few left the potential's cell as it was.", "Without spin–orbit coupling, which lowers free atoms of Tl, Pb, Bi and Po, the cohesive energy is too high.", "A label such as Br1 counts that element's sites, in the structure's order.", "The formation energy is relative to fcc Pb, hcp Mg and solid Br₂.", "Our list of phases has no other structure of this formula, so none was compared.", "Without spin–orbit coupling, the gap in r²SCAN+rVV10 of a halide of Tl or Pb is typically about 10% too narrow.", "With spin–orbit coupling a gap in r²SCAN+rVV10 is usually too narrow, so it needn't be nearer the real one than the gap without."], "structure": {"cell": {"a": 6.259, "b": 4.022, "c": 7.349, "beta": 92.25}, "sites": [["Pb", "1a", 0, 0, 0], ["Mg", "1f", 0, 0.5, 0.5], ["Br", "2m", 0.2384, 0, 0.364], ["Br", "2n", 0.2627, 0.5, 0.8004]], "relaxed_in": "r²SCAN+rVV10", "before_relaxation": {"source": "a calculated one from the Alexandria database", "space_group": "P2/m", "cell": {"a": 6.941, "b": 4.105, "c": 7.428, "beta": 92.65}, "sites": [["Pb", "1a", 0, 0, 0], ["Mg", "1f", 0, 0.5, 0.5], ["Br", "2m", 0.2176, 0, 0.3666], ["Br", "2n", 0.2352, 0.5, 0.8016]]}}, "values": {"formation_energy_eV_per_atom": -1.334, "energy_above_hull_meV_per_atom": 48, "cohesive_energy_eV_per_atom": 3.14, "band_gap_eV": 3.28, "gap_is_direct": false, "least_direct_gap_eV": 3.87, "density_g_per_cm3": 4.95, "volume_Å3_per_atom": 30.81, "magnetic_order": "none", "formation_energy_with_spin_orbit_eV_per_atom": -1.286, "band_gap_with_spin_orbit_eV": 2.81, "least_direct_gap_with_spin_orbit_eV": 3.22, "dimensions_of_bonding": 2, "is_polar": false, "nearest_neighbours_Å": {"Mg–Br": 2.7, "Pb–Br": 3.01}, "neighbours": {"Pb": "6 Br at 3.01 Å [PbBr₆ octahedron, angles 80 to 100°]", "Mg": "6 Br (2 at 2.70 and 4 at 2.72 Å) [MgBr₆ octahedron, angles 85 to 95°]", "Br1": "2 Mg at 2.72 Å (95° apart) and 1 Pb at 3.01 Å", "Br2": "1 Mg at 2.70 Å and 2 Pb at 3.01 Å"}, "lowest_mixture_of_other_formulas": [{"formula": "MgBr2", "space_group": "P-3m1", "share_of_atoms": 0.5, "formation_energy_eV_per_atom": -1.71, "structure_is_from": "the Materials Project"}, {"formula": "PbBr2", "space_group": "Pnma", "share_of_atoms": 0.5, "formation_energy_eV_per_atom": -1.055, "structure_is_from": "the Materials Project"}], "energy_above_that_mixture_meV_per_atom": 48}, "notes_on_the_results": {"notes": ["Through its 6 Br, Pb shares edges with 2 Pb and 4 Mg. Through its 6 Br, Mg shares edges with 4 Pb and 2 Mg.", "The strongest bonds, judged by their lengths, form layers, and the shortest contact between those is Br–Br at 3.77 Å.", "No moments survive from a start with parallel spins.", "The band gap is indirect, from the zone-boundary point k = (0, 0, 0.5) to the zone-boundary point k = (0.5, 0, 0). The least direct gap lies at a point near k = (0.27, 0, 0). Here k is in the reciprocal axes of the conventional cell."]}, "run_times": {"relaxation_and_ground_state": ["The learned potential PET-MAD, first guess at the structure, which DFT may not use (6 atoms): 13 s on 4 vCPUs (AMD EPYC).", "r²SCAN+rVV10 single point, 2 runs (6 atoms): 10 s (36 k-points) and 12 s (48 k-points, spin-polarised) on 4 vCPUs (Intel Xeon).", "r²SCAN+rVV10 relaxation, 2 runs (6 atoms): 9 s (54 k-points, 2 steps) and 18 s (48 k-points, 7 steps) on 4 vCPUs (Intel Xeon).", "r²SCAN+rVV10 relaxation (6 atoms, 210 k-points, 2 steps): 6 s on 16 vCPUs (Intel Xeon).", "r²SCAN+rVV10 single point with band energies, 2 runs (6 atoms, 54 k-points): 7 s (bands at 30 k-points) and 10 s (bands at 119 k-points) on 4 vCPUs (Intel Xeon).", "r²SCAN+rVV10+SOC single point with band energies, 2 runs (6 atoms, 36 k-points): 5 s (bands at 15 k-points) and 7 s (with a search for the band edges over many further k-points) on 16 vCPUs (Intel Xeon).", "Together these used 10 vCPU-minutes."]}}